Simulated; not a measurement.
{"formula": "MgO2", "space_group": "Pa-3", "property": "infrared spectrum", "method": {"name": "r²SCAN, from the harmonic vibrations at Γ and the Born charges", "program": "dft", "known_error": "In our tests of r²SCAN on 200 measured infrared and Raman lines of 41 crystals, half of the frequencies were within 1.6% and nine in ten within 7%, soft ones worst, but no intensity was compared with a measurement."}, "notes": ["By symmetry, the optical modes are Ag + Eg + 3Tg, seen in Raman spectra alone; 5Tu, seen in infrared spectra alone; and 2Au + 2Eu, seen in neither.", "The lines are at their harmonic, transverse frequencies. Stability away from Γ wasn't calculated. Only some are described one by one, mostly the strongest. Intensities are areas, averaged over directions and for a mole of the formula as it's written. A relative one has the largest as 100, and is null where symmetry forbids the line. Only the main shares of the kinetic energy are given. A line with no motion named may still stretch bonds.", "The remaining notes are on the crystal's structure and ground state.", "The gap in r²SCAN is typically 20 to 30% too narrow, by our tests."], "values": {"infrared_active_lines": 5, "strongest_line_cm-1": 428, "its_intensity_km_per_mol": 416, "total_intensity_km_per_mol": 893, "highest_polar_longitudinal_frequency_cm-1": 599, "lines": [{"frequency_cm-1": 227, "symmetry": "Tu", "relative_intensity": 5, "raman_active": false, "kinetic_energy": "Mg 50%, O 50%"}, {"frequency_cm-1": 339, "symmetry": "Tu", "relative_intensity": 34, "raman_active": false, "kinetic_energy": "O 55%, Mg 45%", "motion": "shifts O₂ groups"}, {"frequency_cm-1": 385, "symmetry": "Tu", "relative_intensity": 44, "raman_active": false, "kinetic_energy": "Mg 92%", "motion": "stretches Mg–O"}, {"frequency_cm-1": 428, "symmetry": "Tu", "relative_intensity": 100, "raman_active": false, "kinetic_energy": "O 56%, Mg 44%", "motion": "shifts O₂ groups"}, {"frequency_cm-1": 463, "symmetry": "Tu", "relative_intensity": 32, "raman_active": false, "kinetic_energy": "O 74%, Mg 26%", "motion": "shifts O₂ groups"}, {"frequency_cm-1": 909, "symmetry": "Ag", "relative_intensity": null, "raman_active": true, "kinetic_energy": "O 100%", "motion": "stretches O–O"}], "all_absorbing_lines_cm-1": [227, 339, 385, 428, 463], "their_relative_intensities": [5, 34, 44, 100, 32]}, "structure": {"cell": {"a": 4.834}, "sites": [["Mg", "4a", 0, 0, 0], ["O", "8c", 0.4112, 0.4112, 0.4112]], "relaxed_in": "r²SCAN", "starting_structure": "a calculated one from the Materials Project"}, "ground_state": {"method": "r²SCAN", "program": "dft", "energy_above_hull_meV_per_atom": 121, "magnetic_order": "none"}, "notes_on_the_results": {"notes": ["The Born charges, as means over directions and each element's atoms, are 2.04 for Mg and −1.02 for O. A flat surface's strongest phonon polariton, at which the permittivity is −1, lies at 559 cm⁻¹."]}, "run_times": {"this_property": ["r²SCAN DFPT Γ-point phonons, permittivity and Born charges with their ground state (12 atoms, 5×5×5 k-mesh): 76 s on 16 vCPUs (Intel Xeon)."]}}